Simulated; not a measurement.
{"formula": "Ca12Cu6Ga", "space_group": "Im-3", "property": "plasma frequency and Fermi velocity", "method": {"name": "r²SCAN", "program": "The DFT code and BoltzTraP2 26.3.1", "known_error": "In our tests on 28 metals, its plasma frequencies missed the measured ones by 13% in the median and were mostly too high, most of all in the magnets Fe and FeSn, at 1.7 and 2.6 times the measured."}, "notes": ["BoltzTraP2 interpolated the bands from 433 irreducible k-points. The sums over the Fermi surface are at 300 K, without spin–orbit coupling. The plasma frequency is Drude's, unscreened. All electrons are taken to have one mean free path λ, which isn't calculated. Correlations that make electrons heavier are left out."], "values": {"plasma_frequency_eV": 2.28, "rms_fermi_velocity_1e5_m_per_s": 2.78, "resistivity_times_mean_free_path_1e-16_ohm_m2": 28.2}, "structure": {"cell": {"a": 10.212}, "sites": [["Ca", "24g", 0, 0.1827, 0.2965], ["Cu", "12e", 0.1161, 0, 0.5], ["Ga", "2a", 0, 0, 0]], "relaxed_in": "r²SCAN", "starting_structure": "a calculated one from the Alexandria database"}, "ground_state": {"method": "r²SCAN", "program": "dft", "energy_above_hull_meV_per_atom": 60, "magnetic_order": "none"}, "notes_on_the_results": {"notes": ["On their own k-mesh, these sums have 0.72 states per eV and atom at the Fermi level."]}, "run_times": {"this_property": ["r²SCAN single point with band energies, 9 runs (19 atoms, 5×5×5 k-mesh): from 14 s (bands at 18 k-points) to 2.1 min (bands at 320 k-points) on 16 vCPUs (Intel Xeon), summing to 10 min.", "BoltzTraP2, band interpolation and Boltzmann transport, 5 runs (19 atoms, 11 bands): from 3 s (18 irreducible k-points) to 10 s (433 irreducible k-points) on 4 vCPUs (Intel Xeon), summing to 25 s.", "Together these used 2.8 vCPU-hours."]}}